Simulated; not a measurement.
{"formula": "RbNCl", "space_group": "P2_1/c", "property": "effective masses", "method": {"name": "r²SCAN+rVV10 without spin–orbit coupling or phonons, as the bare bands' conductivity masses, averaged over each edge's carriers at 300 K", "program": "The DFT code and BoltzTraP2 26.3.1"}, "notes": ["A carrier's mass is the harmonic mean over directions.", "The distance to the next band is the least at one k-point, among the states within 0.1 eV of the edge.", "A density-of-states mass gives the effective density of states at 300 K, and can lie under the conductivity mass where a band isn't parabolic.", "Values are capped at 50 mₑ. A heavier mass is only rough, and the interpolation's noise can make it far too light.", "The remaining notes are on the crystal's structure and ground state.", "The gap in r²SCAN+rVV10 is typically 20 to 30% too narrow, by our tests."], "caution": "Some of these results are doubtful; see the notes after them.", "structure": {"cell": {"a": 9.894, "b": 4.569, "c": 9.163, "beta": 87.69}, "sites": [["Rb", "4e", 0.1635, 0.2487, 0.3672], ["N", "4e", 0.4633, 0.0585, 0.9679], ["Cl", "4e", 0.1653, 0.7483, 0.1179]], "relaxed_in": "r²SCAN+rVV10", "starting_structure": "a calculated one from the Alexandria database"}, "values": {"electron_mass_mₑ": 14, "electron_masses_by_direction_mₑ": {"along b": 8.8, "along c": 10, "normal to the bc plane": "over 50"}, "electron_density_of_states_mass_mₑ": 10, "effective_density_of_conduction_states_at_300_K_per_cm3": 8.5e+20, "conduction_bottom_at": "Γ", "distance_to_the_next_conduction_band_eV": 0.0, "hole_mass_mₑ": 3.4, "hole_masses_by_direction_mₑ": {"along c": 2.2, "along b": 2.3, "normal to the bc plane": "over 50"}, "hole_density_of_states_mass_mₑ": 7.9, "effective_density_of_valence_states_at_300_K_per_cm3": 5.5e+20, "valence_top_at": "Γ", "distance_to_the_next_valence_band_eV": 0.0}, "ground_state": {"method": "r²SCAN+rVV10", "program": "dft", "energy_above_hull_meV_per_atom": 57, "magnetic_order": "none"}, "notes_on_the_results": {"notes": ["Electrons, whose edge lies at Γ: 8.84 mₑ along b, 10.2 along c and 1100 normal to the bc plane, with a harmonic mean of 14.2. Their density-of-states mass, with all bands and valleys, is 10.5 mₑ. At the edge's own wavevector, the next band lies 0.08 eV higher. Among the states within 0.1 eV of the edge, that vertical distance falls to zero.", "Holes, whose edge lies at Γ: 2.23 mₑ along c, 2.34 along b and over 220 normal to the bc plane, with a harmonic mean of 3.41. Their density-of-states mass, with all bands and valleys, is 7.86 mₑ. Two bands meet at the edge, to within 5 meV."], "on_the_method": {"known_error": "We have no test on bands as narrow as its electrons' and holes', whose masses depend strongly on the functional, and whose real carriers often hop as small polarons."}}, "run_times": {"this_property": ["r²SCAN+rVV10 single point with band energies, 5 runs (12 atoms, 24 k-points): from 7 s (bands at 44 k-points) to 32 s (bands at 320 k-points) on 16 vCPUs (Intel Xeon), summing to 1.8 min.", "BoltzTraP2, band interpolation and Boltzmann transport (12 atoms, 16 bands, 559 irreducible k-points): 8 s on 4 vCPUs (AMD EPYC).", "Together these used 29 vCPU-minutes."]}}